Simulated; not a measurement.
{"formula": "Sm2Pd2Cd", "space_group": "P4/mbm", "property": "plasma frequency and Fermi velocity", "method": {"name": "r²SCAN", "program": "Our DFT code and BoltzTraP2 26.3.1", "known_error": "In our tests on 28 metals, its plasma frequencies missed the measured ones by 13% in the median and were mostly too high, most of all in the magnets Fe and FeSn, at 1.7 and 2.6 times the measured."}, "notes": ["BoltzTraP2 interpolated the bands from 612 irreducible k-points. The sums over the Fermi surface are at 300 K, without spin–orbit coupling. The plasma frequency is Drude's, unscreened. All electrons are taken to have one mean free path λ, which isn't calculated. Correlations that make electrons heavier are left out.", "The remaining notes are on the crystal's structure and ground state.", "Sm is calculated as trivalent, with its 4f electrons held in the core, so their moment and levels are left out. Its PAW file is pslibrary's, regenerated with an added f projector that was set by agreement with VASP."], "structure": {"cell": {"a": 7.731, "c": 3.816}, "sites": [["Sm", "4g", 0.1738, 0.6738, 0], ["Pd", "4h", 0.3724, 0.8724, 0.5], ["Cd", "2b", 0, 0, 0.5]], "relaxed_in": "r²SCAN", "starting_structure": "a calculated one from the Materials Project"}, "values": {"plasma_frequency_eV": 3.77, "rms_fermi_velocity_1e5_m_per_s": 4.29, "resistivity_times_mean_free_path_1e-16_ohm_m2": 16.2, "lowest_plasma_frequency_eV": 3.6, "highest_plasma_frequency_eV": 3.85, "resistivity_times_mean_free_path_along_best_axis_1e-16_ohm_m2": 15.6, "resistivity_times_mean_free_path_along_worst_axis_1e-16_ohm_m2": 16.6}, "ground_state": {"method": "r²SCAN", "program": "our DFT code", "energy_above_hull_meV_per_atom": 0, "magnetic_order_without_4f_moments": "none"}, "notes_on_the_results": {"notes": ["The plasma frequency is 3.85 eV in the ab plane and 3.60 along c, with a root mean square of 3.77. On their own k-mesh, these sums have 0.67 states per eV and atom at the Fermi level.", "The resistivity times λ is 16.6 × 10⁻¹⁶ Ω m² in the ab plane and 15.6 along c, with a harmonic mean of 16.2."]}, "run_times": {"this_property": ["Our DFT code, r²SCAN single point with band energies (10 atoms, 192 k-points, bands at 48 k-points): 21 s on 4 vCPUs (AMD EPYC).", "Our DFT code, r²SCAN single point with band energies, 6 runs (10 atoms, 192 k-points): from 13 s (bands at 100 k-points) to 21 s (bands at 612 k-points) on 16 vCPUs (AMD EPYC), summing to 1.7 min.", "BoltzTraP2, band interpolation and Boltzmann transport, 4 runs (10 atoms, 8 bands): from 4 s (48 irreducible k-points) to 7 s (612 irreducible k-points) on 4 vCPUs (AMD EPYC), summing to 23 s.", "Together these used 30 vCPU-minutes."]}}